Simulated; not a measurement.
{"formula": "K5BiCl8", "space_group": "I-4", "property": "relaxed structure and formation energy", "method": {"name": "r²SCAN+rVV10", "program": "dft"}, "notes": ["A learned potential took the relaxation's first steps, and DFT finished it. No distortion of lower symmetry was looked for, except any that an order of spins or orbitals brings, so the crystal may be unstable against one.", "The values with spin–orbit coupling rest on a further run, with no atom moved. All the others leave it out. In our tests on four compounds of Pb, formation energies lay 0.12 eV per atom below measured enthalpies on average without the coupling, and 0.03 below with it.", "The hull is built from a list of measured and predicted phases of these elements, in the same method. Most of those were relaxed by a learned potential and then loosely by DFT, which in a few left the potential's cell as it was.", "Without spin–orbit coupling, which lowers free atoms of Tl, Pb, Bi and Po, the cohesive energy is too high.", "A label such as K1 counts that element's sites, in the structure's order.", "The formation energy is relative to bcc K, rhombohedral Bi and Cl₂ molecules.", "Our list of phases has no other structure of this formula, so none was compared.", "Without spin–orbit coupling, the gap in r²SCAN+rVV10 of a compound of Pb, Bi or Po can be far wider than the real one, as it is in PbTe and Bi₂Te₃.", "With spin–orbit coupling a gap in r²SCAN+rVV10 is usually too narrow, so it needn't be nearer the real one than the gap without."], "values": {"formation_energy_eV_per_atom": -1.999, "energy_above_hull_meV_per_atom": 30, "cohesive_energy_eV_per_atom": 3.26, "band_gap_eV": 4.07, "gap_is_direct": true, "least_direct_gap_eV": 4.07, "density_g_per_cm3": 3.06, "volume_Å3_per_atom": 26.7, "magnetic_order": "none", "formation_energy_with_spin_orbit_eV_per_atom": -1.967, "band_gap_with_spin_orbit_eV": 2.91, "least_direct_gap_with_spin_orbit_eV": 2.96, "dimensions_of_bonding": 3, "is_polar": false, "nearest_neighbours_Å": {"Bi–Cl": 2.81, "K–Cl": 3.05}, "neighbours": {"K1": "8 Cl (4 at 3.07 and 4 at 3.45 Å)", "K2": "8 Cl at 3.05 to 3.39 Å", "Bi": "8 Cl (4 at 2.81 and 4 at 3.02 Å)", "Cl1": "1 Bi at 2.81 Å and 5 K at 3.06 to 3.45 Å", "Cl2": "1 Bi at 3.02 Å and 5 K at 3.05 to 3.29 Å"}, "lowest_mixture_of_other_formulas": [{"formula": "K2BiCl5", "space_group": "Pnma", "share_of_atoms": 0.571, "formation_energy_eV_per_atom": -1.835, "structure_is_from": "Alexandria"}, {"formula": "KCl", "space_group": "Fm-3m", "share_of_atoms": 0.429, "formation_energy_eV_per_atom": -2.288, "structure_is_from": "the Materials Project"}], "energy_above_that_mixture_meV_per_atom": 30}, "structure": {"cell": {"a": 9.043, "c": 9.141}, "sites": [["K", "2a", 0, 0, 0], ["K", "8g", 0.119, 0.2542, 0.6382], ["Bi", "2c", 0, 0.5, 0.25], ["Cl", "8g", 0.0696, 0.2038, 0.311], ["Cl", "8g", 0.0686, 0.3309, 0.9733]], "relaxed_in": "r²SCAN+rVV10", "before_relaxation": {"source": "a calculated one from the Alexandria database", "space_group": "I-4", "cell": {"a": 9.32, "c": 9.34}, "sites": [["K", "2a", 0, 0, 0], ["K", "8g", 0.1255, 0.2564, 0.6361], ["Bi", "2c", 0, 0.5, 0.25], ["Cl", "8g", 0.0645, 0.2119, 0.312], ["Cl", "8g", 0.0657, 0.3308, 0.9727]]}}, "notes_on_the_results": {"notes": ["No moments survive from a start with parallel spins.", "The band gap is direct, at a point near k = (0, 0, 0.23). The valence bands are as high at Γ, to within 0.01 eV. Here k is in the reciprocal axes of the conventional cell."], "on_the_method": {"known_error": "On compounds with a large volume per atom in our tests, it missed measured formation enthalpies by 0.06 eV per atom and volumes by 1.7% on average. Its competing phases and elements may have used any of our builds. Put on one zero, their energies agreed within 0.13 meV per atom in nine of ten, but about one magnetic run in fifty ended in another state."}}, "run_times": {"relaxation_and_ground_state": ["The learned potential PET-MAD, first guess at the structure, which DFT may not use (14 atoms): 10 s on 4 vCPUs (AMD EPYC).", "r²SCAN+rVV10 single point, 3 runs (14 atoms): from 11 s (3×3×3 k-mesh) to 28 s (3×3×3 k-mesh, spin-polarised) on 4 vCPUs (Intel Xeon), summing to 64 s.", "r²SCAN+rVV10 relaxation (14 atoms, 3×3×3 k-mesh, 5 steps): 10 s on 16 vCPUs (Intel Xeon).", "r²SCAN+rVV10 single point with band energies (14 atoms, 3×3×3 k-mesh, bands at 45 k-points): 13 s on 16 vCPUs (Intel Xeon).", "r²SCAN+rVV10 single point with band energies (14 atoms, 3×3×3 k-mesh, bands at 10 k-points): 17 s on 4 vCPUs (Intel Xeon).", "r²SCAN+rVV10+SOC single point with band energies, 2 runs (14 atoms, 3×3×3 k-mesh): 12 s (bands at 11 k-points) and 22 s (with a search for the band edges over many further k-points) on 16 vCPUs (Intel Xeon).", "Together these used 21 vCPU-minutes."]}}